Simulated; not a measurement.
{"formula": "Na6InCl8", "space_group": "Fm-3m", "property": "refractive index and optical absorption", "method": {"name": "r²SCAN by independent particles, moved to HSE06's gap, without excitons, local fields, phonons or spin–orbit coupling", "program": "dft", "known_error": "We have no test on magnets, and in our tests on 54 other crystals with direct gaps over 1.2 eV, it missed the refractive index measured below the gap by 3% on average."}, "notes": ["In a magnet one shift for all transitions is crude, and those within an ion's own shell, which colour many such crystals, are missing. Its magnetic order, with its orbitals, has less symmetry than the given structure, and so adds to any difference between polarisations. Domains, or warmth, would average that part out.", "Spin–orbit coupling, which is left out, may change the gap and this spectrum.", "The onsets share the error of HSE06's gap. We have no test on such magnets, and in our tests on 44 magnetic insulators of 3d metals HSE06 missed the measured gap by 0.7 eV on average.", "The remaining notes are on the crystal's structure and ground state.", "r²SCAN can choose the wrong magnetic order, or give one to a crystal that really has none."], "caution": "Some of these results are doubtful; see the notes after them.", "values": {"refractive_index_at_long_wavelengths": 1.82, "electronic_permittivity": 3.3, "refractive_index_at_589_nm": 1.66, "abbe_number": null, "onset_of_direct_absorption_at_1_per_μm_eV": 1.18, "onset_above_band_gap_eV": 0.31, "onset_of_direct_absorption_at_10_per_μm_eV": 1.18, "direct_absorption_at_589_nm_per_μm": 0, "efficiency_of_an_ideal_solar_cell_0.5_μm_thick_by_direct_absorption_percent": 4.0}, "structure": {"cell": {"a": 11.277}, "sites": [["Na", "24d", 0, 0.25, 0.25], ["In", "4a", 0, 0, 0], ["Cl", "8c", 0.25, 0.25, 0.25], ["Cl", "24e", 0.2447, 0, 0]], "relaxed_in": "r²SCAN", "starting_structure": "a calculated one from the Alexandria database"}, "ground_state": {"method": "r²SCAN", "program": "dft", "energy_above_hull_meV_per_atom": 54, "magnetic_order": "antiferromagnetic"}, "notes_on_the_results": {"notes": ["Every transition is moved up by 0.55 eV, which makes the least direct gap 1.18 eV, as in HSE06. The band gap in HSE06 is 0.87 eV, and without phonons nothing is absorbed between the two.", "The transition across r²SCAN's least direct gap is weak: its Kane energy 2|p|²/m is 0.29 eV, as a mean over polarisations. No transition at that point up to 3.0 eV higher has a mean Kane energy of 1 eV. But absorption is strong just above that gap, so the transition across the least direct gap doesn't describe the edge.", "Up to 8 eV, the mean ε₂, smoothed by 0.1 eV, has peaks of 2.0 at 4.7 eV and 1.1 at 6.1 eV.", "The mean index rises by 0.0877 from 656 to 486 nm, for an Abbe number of 7.5, which doesn't count, since the crystal absorbs at or near those wavelengths.", "Sunlight (AM1.5G) offers 52.1 mA/cm² above the band gap of 0.87 eV, of which a film 500 nm thick on a mirror, with no reflection at its front, absorbs 8.2 by direct transitions. With only the radiative loss of a perfect absorber with that gap, a film's efficiency would be 4.0%. With so indirect a gap a real film also absorbs with a phonon's help, as silicon does, and could be far more efficient.", "The order of its spins splits polarisations that the given structure makes alike, so the spread of the onsets is unsure, and the birefringence may owe something to that order.", "The remaining notes are on the crystal's structure and ground state.", "In r²SCAN, a gap as narrow as this crystal's is often half the real one, or less."]}, "run_times": {"this_property": ["HSE06 single point with band energies (30 atoms, 18 k-points, bands at 5 k-points, spin-polarised): 78 s on 32 vCPUs (Intel Xeon).", "r²SCAN single point with independent-particle optics (30 atoms, 216 k-points, 255 bands, k·p interpolation between the k-points, spin-polarised): 3.1 min on 16 vCPUs (Intel Xeon).", "r²SCAN single point with independent-particle optics (30 atoms, 216 k-points, 1 k-point for the optics, 44 empty bands, spin-polarised): 66 s on 16 vCPUs (Intel Xeon).", "Together these used 1.8 vCPU-hours."]}}